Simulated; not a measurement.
{"material": "amorphous Al₀.₆Be₀.₄O₁.₃ on GaN", "family": "amorphous insulators on GaN and silicon carbide", "design": {"channel": "GaN", "host": "Al", "guest": "Be", "share": 0.4, "nitrogen": 0}, "what": "one periodic stack of amorphous Al₀.₆Be₀.₄O₁.₃ and GaN(0001), with two interfaces", "formula": "Al36Be24Ga120H18N120O87", "method": "Quenched from the melt with the learned potential PET-MAD, and partly relaxed in r²SCAN with the channel's inner planes held. The barriers use this stack's line-up, HSE06 edges for the channel, and dielectric-dependent PBE0 edges for the vibrating glass. The channel is two mirrored halves, whose backs are capped with hydrogen and face each other across a gap.", "check_against_measurements": {"summary": "Barriers for holes were compared with 18 photoemission values from three groups, mostly of simple oxides on GaN. A change of insulator within one group's values was 0.63 eV off, against 1.03 eV for predicting no change, but among the metal oxides alone it was hardly better than predicting no change. Barriers for electrons failed the same check (1.6 eV off, no better than no change), and oxynitrides, the interface's own dipole and the other properties are unchecked.", "properties": {"barrier for holes": {"bar": "missed, with an error in a change of 0.63 eV, where 0.5 was allowed and predicting no change gives 1.03", "least_change_taken_as_resolved": "0.65 eV"}}, "failed": {"barrier for electrons": "an error in a change of 1.63 eV, against a bar of 0.50 and 1.60 for predicting no change"}}, "known_limit": "Against 12 measured cases on GaN and SiC, ten of this method's conduction edges were within about 0.8 eV, as often high as low. MgO's was about 3 eV too low, and that of an oxide of Al and Ti 1.5 eV too high. So a change in the barrier for electrons between insulators was no better than predicting none.", "caveats": ["By our own rule, a cell is partly crystallised if its cations' strongest Bragg peak is over half a perfect crystal's. Glassy ones have 0.15 to 0.4 of it, and some lie between.", "The hybrid's gaps of these glasses can miss those of real films by about 2 eV either way. Silica's is 9.9 eV against a measured 8.9 (Afanas'ev and Stesmans, 2000), and MgO's barriers on GaN are 2.3 eV for holes and 0.1 for electrons, against a measured 1.2 and 2.8 (Supardan and colleagues, 2019)."], "against_photoemission": "This very pair wasn't compared. In the check's Al₂O₃ on GaN, the insulator's conduction edge over the channel's valence edge is 0.13 eV above the median of 3 series of measurements (whose values span 0.8 eV), and the barrier for holes is within 0.1 eV of the median of 2 series of measurements (whose values span 0.8 eV). In the check's Al₀.₆₄Ti₀.₃₆O₁.₆₈ on GaN, the insulator's conduction edge over the channel's valence edge is 1.55 eV above one group's measured value, and the barrier for holes is 0.66 eV above one group's measured value. This design may miss by another amount.", "quench_ps": 14.4, "partly_crystallised": false, "strongest_bragg_peak_of_the_cations": 0.228, "barriers_ev": {"electrons": 2.494, "holes": 1.998}, "r2scan_gap_at_one_k_point_ev": 2.076, "largest_force_left_ev_angstrom": 0.053, "structure_from_learned_potential": {"lattice_angstrom": [[9.567, 5.524, 0.0], [-9.567, 5.524, 0.0], [0.0, 0.0, 44.73]], "sites_fractional": [["Ga", 0.9961, 0.4983, 0.6279], ["Ga", 0.1595, 0.8245, 0.6303], ["Ga", 0.9977, 0.001, 0.6263], ["Ga", 0.1712, 0.3373, 0.6273], ["Ga", 0.3396, 0.6669, 0.627], ["Ga", 0.3319, 0.1643, 0.6272], ["Ga", 0.4983, 0.4942, 0.6266], ["Ga", 0.6616, 0.8298, 0.6279], ["Ga", 0.5089, 0.0077, 0.6282], ["Ga", 0.6649, 0.3325, 0.6239], ["Ga", 0.8298, 0.6643, 0.6249], ["Ga", 0.8392, 0.171, 0.6282], ["N", 0.1684, 0.6638, 0.6144], ["N", 0.3312, 0.9943, 0.6154], ["N", 0.1644, 0.1665, 0.6132], ["N", 0.3367, 0.501, 0.6119], ["N", 0.5009, 0.8368, 0.6135], ["N", 0.4953, 0.3281, 0.6109], ["N", 0.6628, 0.6646, 0.6125], ["N", 0.8283, 0.9986, 0.6134], ["N", 0.6744, 0.1701, 0.6119], ["N", 0.8332, 0.501, 0.6116], ["N", 0.0001, 0.8345, 0.6132], ["N", 0.0049, 0.3373, 0.6129], ["Ga", 0.167, 0.6663, 0.5701], ["Ga", 0.3329, 0.9988, 0.5705], ["Ga", 0.1666, 0.1671, 0.5694], ["Ga", 0.3337, 0.5, 0.5689], ["Ga", 0.5003, 0.8339, 0.5696], ["Ga", 0.499, 0.3328, 0.5684], ["Ga", 0.6657, 0.6663, 0.569], ["Ga", 0.8322, 0.0, 0.5696], ["Ga", 0.6681, 0.1667, 0.5689], ["Ga", 0.8338, 0.5001, 0.5685], ["Ga", 0.0009, 0.8339, 0.5694], ["Ga", 0.0008, 0.3341, 0.5695], ["N", 0.0, 0.5, 0.5549], ["N", 0.1667, 0.8333, 0.5549], ["N", 0.0, 0.0, 0.5549], ["N", 0.1667, 0.3333, 0.5549], ["N", 0.3333, 0.6667, 0.5549], ["N", 0.3333, 0.1667, 0.5549], ["N", 0.5, 0.5, 0.5549], ["N", 0.6667, 0.8333, 0.5549], ["N", 0.5, 0.0, 0.5549], ["N", 0.6667, 0.3333, 0.5549], ["N", 0.8333, 0.6667, 0.5549], ["N", 0.8333, 0.1667, 0.5549], ["Ga", 0.0, 0.5, 0.5111], ["Ga", 0.1667, 0.8333, 0.5111], ["Ga", 0.0, 0.0, 0.5111], ["Ga", 0.1667, 0.3333, 0.5111], ["Ga", 0.3333, 0.6667, 0.5111], ["Ga", 0.3333, 0.1667, 0.5111], ["Ga", 0.5, 0.5, 0.5111], ["Ga", 0.6667, 0.8333, 0.5111], ["Ga", 0.5, 0.0, 0.5111], ["Ga", 0.6667, 0.3333, 0.5111], ["Ga", 0.8333, 0.6667, 0.5111], ["Ga", 0.8333, 0.1667, 0.5111], ["N", 0.1667, 0.6667, 0.4968], ["N", 0.3333, 1.0, 0.4968], ["N", 0.1667, 0.1667, 0.4968], ["N", 0.3333, 0.5, 0.4968], ["N", 0.5, 0.8333, 0.4968], ["N", 0.5, 0.3333, 0.4968], ["N", 0.6667, 0.6667, 0.4968], ["N", 0.8333, 1.0, 0.4968], ["N", 0.6667, 0.1667, 0.4968], ["N", 0.8333, 0.5, 0.4968], ["N", 0.0, 0.8333, 0.4968], ["N", 1.0, 0.3333, 0.4968], ["Ga", 0.1667, 0.6667, 0.4531], ["Ga", 0.3333, 1.0, 0.4531], ["Ga", 0.1667, 0.1667, 0.4531], ["Ga", 0.3333, 0.5, 0.4531], ["Ga", 0.5, 0.8333, 0.4531], ["Ga", 0.5, 0.3333, 0.4531], ["Ga", 0.6667, 0.6667, 0.4531], ["Ga", 0.8333, 1.0, 0.4531], ["Ga", 0.6667, 0.1667, 0.4531], ["Ga", 0.8333, 0.5, 0.4531], ["Ga", 0.0, 0.8333, 0.4531], ["Ga", 1.0, 0.3333, 0.4531], ["N", 0.0, 0.5, 0.4388], ["N", 0.1667, 0.8333, 0.4388], ["N", 0.0, 0.0, 0.4388], ["N", 0.1667, 0.3333, 0.4388], ["N", 0.3333, 0.6667, 0.4388], ["N", 0.3333, 0.1667, 0.4388], ["N", 0.5, 0.5, 0.4388], ["N", 0.6667, 0.8333, 0.4388], ["N", 0.5, 0.0, 0.4388], ["N", 0.6667, 0.3333, 0.4388], ["N", 0.8333, 0.6667, 0.4388], ["N", 0.8333, 0.1667, 0.4388], ["Ga", 0.0, 0.5, 0.395], ["Ga", 0.1667, 0.8333, 0.395], ["Ga", 0.0, 0.0, 0.395], ["Ga", 0.1667, 0.3333, 0.395], ["Ga", 0.3333, 0.6667, 0.395], ["Ga", 0.3333, 0.1667, 0.395], ["Ga", 0.5, 0.5, 0.395], ["Ga", 0.6667, 0.8333, 0.395], ["Ga", 0.5, 0.0, 0.395], ["Ga", 0.6667, 0.3333, 0.395], ["Ga", 0.8333, 0.6667, 0.395], ["Ga", 0.8333, 0.1667, 0.395], ["N", 0.1667, 0.6667, 0.3807], ["N", 0.3333, 1.0, 0.3807], ["N", 0.1667, 0.1667, 0.3807], ["N", 0.3333, 0.5, 0.3807], ["N", 0.5, 0.8333, 0.3807], ["N", 0.5, 0.3333, 0.3807], ["N", 0.6667, 0.6667, 0.3807], ["N", 0.8333, 1.0, 0.3807], ["N", 0.6667, 0.1667, 0.3807], ["N", 0.8333, 0.5, 0.3807], ["N", 0.0, 0.8333, 0.3807], ["N", 1.0, 0.3333, 0.3807], ["H", 0.3333, 1.0, 0.3579], ["H", 0.1667, 0.1667, 0.3579], ["H", 0.3333, 0.5, 0.3579], ["H", 0.5, 0.8333, 0.3579], ["H", 0.6667, 0.6667, 0.3579], ["H", 0.6667, 0.1667, 0.3579], ["H", 0.8333, 0.5, 0.3579], ["H", 0.0, 0.8333, 0.3579], ["H", 1.0, 0.3333, 0.3579], ["Ga", 0.0016, 0.5022, 0.9984], ["Ga", 0.1655, 0.8352, 0.9965], ["Ga", 0.9924, 0.9946, 0.998], ["Ga", 0.172, 0.337, 0.0026], ["Ga", 0.3366, 0.6693, 0.0028], ["Ga", 0.3338, 0.1668, 0.0007], ["Ga", 0.5044, 0.5003, 0.0021], ["Ga", 0.6698, 0.8337, 0.0029], ["Ga", 0.5087, 0.0071, 0.0009], ["Ga", 0.6711, 0.3419, 0.9999], ["Ga", 0.8329, 0.6648, 0.001], ["Ga", 0.8479, 0.1745, 0.0029], ["N", 0.1682, 0.6701, 0.0127], ["N", 0.3355, 0.998, 0.013], ["N", 0.1612, 0.1623, 0.0134], ["N", 0.339, 0.5026, 0.0156], ["N", 0.5028, 0.8376, 0.0155], ["N", 0.502, 0.3333, 0.0151], ["N", 0.6687, 0.6663, 0.0156], ["N", 0.8351, 0.002, 0.0155], ["N", 0.6757, 0.1756, 0.0134], ["N", 0.8379, 0.5032, 0.0152], ["N", 0.0001, 0.8337, 0.0137], ["N", 0.0087, 0.3422, 0.0159], ["Ga", 0.1658, 0.6674, 0.0572], ["Ga", 0.3328, 0.9986, 0.0573], ["Ga", 0.1651, 0.165, 0.0577], ["Ga", 0.3343, 0.5003, 0.059], ["Ga", 0.5005, 0.8342, 0.0588], ["Ga", 0.5006, 0.3331, 0.0584], ["Ga", 0.6673, 0.6664, 0.0589], ["Ga", 0.8345, 0.0002, 0.0587], ["Ga", 0.6678, 0.1683, 0.0579], ["Ga", 0.8342, 0.5005, 0.0582], ["Ga", 0.0004, 0.8337, 0.0574], ["Ga", 0.0013, 0.3355, 0.0588], ["N", 0.0, 0.5, 0.0724], ["N", 0.1667, 0.8333, 0.0724], ["N", 0.0, 0.0, 0.0724], ["N", 0.1667, 0.3333, 0.0724], ["N", 0.3333, 0.6667, 0.0724], ["N", 0.3333, 0.1667, 0.0724], ["N", 0.5, 0.5, 0.0724], ["N", 0.6667, 0.8333, 0.0724], ["N", 0.5, 0.0, 0.0724], ["N", 0.6667, 0.3333, 0.0724], ["N", 0.8333, 0.6667, 0.0724], ["N", 0.8333, 0.1667, 0.0724], ["Ga", 0.0, 0.5, 0.1161], ["Ga", 0.1667, 0.8333, 0.1161], ["Ga", 0.0, 0.0, 0.1161], ["Ga", 0.1667, 0.3333, 0.1161], ["Ga", 0.3333, 0.6667, 0.1161], ["Ga", 0.3333, 0.1667, 0.1161], ["Ga", 0.5, 0.5, 0.1161], ["Ga", 0.6667, 0.8333, 0.1161], ["Ga", 0.5, 0.0, 0.1161], ["Ga", 0.6667, 0.3333, 0.1161], ["Ga", 0.8333, 0.6667, 0.1161], ["Ga", 0.8333, 0.1667, 0.1161], ["N", 0.1667, 0.6667, 0.1304], ["N", 0.3333, 1.0, 0.1304], ["N", 0.1667, 0.1667, 0.1304], ["N", 0.3333, 0.5, 0.1304], ["N", 0.5, 0.8333, 0.1304], ["N", 0.5, 0.3333, 0.1304], ["N", 0.6667, 0.6667, 0.1304], ["N", 0.8333, 1.0, 0.1304], ["N", 0.6667, 0.1667, 0.1304], ["N", 0.8333, 0.5, 0.1304], ["N", 0.0, 0.8333, 0.1304], ["N", 1.0, 0.3333, 0.1304], ["Ga", 0.1667, 0.6667, 0.1742], ["Ga", 0.3333, 1.0, 0.1742], ["Ga", 0.1667, 0.1667, 0.1742], ["Ga", 0.3333, 0.5, 0.1742], ["Ga", 0.5, 0.8333, 0.1742], ["Ga", 0.5, 0.3333, 0.1742], ["Ga", 0.6667, 0.6667, 0.1742], ["Ga", 0.8333, 1.0, 0.1742], ["Ga", 0.6667, 0.1667, 0.1742], ["Ga", 0.8333, 0.5, 0.1742], ["Ga", 0.0, 0.8333, 0.1742], ["Ga", 1.0, 0.3333, 0.1742], ["N", 0.0, 0.5, 0.1885], ["N", 0.1667, 0.8333, 0.1885], ["N", 0.0, 0.0, 0.1885], ["N", 0.1667, 0.3333, 0.1885], ["N", 0.3333, 0.6667, 0.1885], ["N", 0.3333, 0.1667, 0.1885], ["N", 0.5, 0.5, 0.1885], ["N", 0.6667, 0.8333, 0.1885], ["N", 0.5, 0.0, 0.1885], ["N", 0.6667, 0.3333, 0.1885], ["N", 0.8333, 0.6667, 0.1885], ["N", 0.8333, 0.1667, 0.1885], ["Ga", 0.0, 0.5, 0.2323], ["Ga", 0.1667, 0.8333, 0.2323], ["Ga", 0.0, 0.0, 0.2323], ["Ga", 0.1667, 0.3333, 0.2323], ["Ga", 0.3333, 0.6667, 0.2323], ["Ga", 0.3333, 0.1667, 0.2323], ["Ga", 0.5, 0.5, 0.2323], ["Ga", 0.6667, 0.8333, 0.2323], ["Ga", 0.5, 0.0, 0.2323], ["Ga", 0.6667, 0.3333, 0.2323], ["Ga", 0.8333, 0.6667, 0.2323], ["Ga", 0.8333, 0.1667, 0.2323], ["N", 0.1667, 0.6667, 0.2466], ["N", 0.3333, 1.0, 0.2466], ["N", 0.1667, 0.1667, 0.2466], ["N", 0.3333, 0.5, 0.2466], ["N", 0.5, 0.8333, 0.2466], ["N", 0.5, 0.3333, 0.2466], ["N", 0.6667, 0.6667, 0.2466], ["N", 0.8333, 1.0, 0.2466], ["N", 0.6667, 0.1667, 0.2466], ["N", 0.8333, 0.5, 0.2466], ["N", 0.0, 0.8333, 0.2466], ["N", 1.0, 0.3333, 0.2466], ["H", 0.3333, 1.0, 0.2694], ["H", 0.1667, 0.1667, 0.2694], ["H", 0.3333, 0.5, 0.2694], ["H", 0.5, 0.8333, 0.2694], ["H", 0.6667, 0.6667, 0.2694], ["H", 0.6667, 0.1667, 0.2694], ["H", 0.8333, 0.5, 0.2694], ["H", 0.0, 0.8333, 0.2694], ["H", 1.0, 0.3333, 0.2694], ["O", 0.5596, 0.0065, 0.9602], ["O", 0.3081, 0.9667, 0.7763], ["Al", 0.2041, 0.2332, 0.8829], ["Al", 0.7565, 0.6246, 0.7245], ["Al", 0.5799, 0.6317, 0.7656], ["O", 0.907, 0.209, 0.6679], ["O", 0.7646, 0.3208, 0.7661], ["Al", 0.6333, 0.2078, 0.7378], ["O", 0.7674, 0.0008, 0.8053], ["Al", 0.7503, 0.1661, 0.7843], ["O", 0.9428, 0.9814, 0.8626], ["O", 0.6606, 0.4857, 0.9031], ["O", 0.303, 0.5407, 0.7162], ["Al", 0.878, 0.3277, 0.8911], ["O", 0.7561, 0.2627, 0.921], ["Be", 0.0498, 0.5345, 0.9248], ["O", 0.6769, 0.1727, 0.821], ["O", 0.5068, 0.5046, 0.9592], ["Al", 0.2732, 0.3303, 0.7855], ["O", 0.5167, 0.2478, 0.8591], ["Al", 0.2761, 0.1451, 0.9273], ["O", 0.1891, 0.6823, 0.913], ["Al", 0.1303, 0.95, 0.783], ["O", 0.5778, 0.047, 0.6668], ["Al", 0.659, 0.5138, 0.942], ["Be", 0.2738, 0.3991, 0.7304], ["O", 0.3309, 0.66, 0.859], ["O", 0.6905, 0.3873, 0.9595], ["O", 0.8912, 0.1876, 0.9619], ["O", 0.7976, 0.3794, 0.8626], ["O", 0.8222, 0.6648, 0.6669], ["O", 0.7267, 0.434, 0.8179], ["Be", 0.9435, 0.6254, 0.6803], ["O", 0.2021, 0.8371, 0.8625], ["O", 0.4959, 0.8178, 0.9092], ["O", 0.0908, 0.7548, 0.6687], ["O", 0.9508, 0.4863, 0.6685], ["Al", 0.9115, 0.3439, 0.6928], ["O", 0.0557, 0.1643, 0.819], ["Al", 0.4862, 0.3711, 0.7365], ["Be", 0.9564, 0.1187, 0.6841], ["Be", 0.4781, 0.9468, 0.691], ["O", 0.756, 0.0121, 0.9205], ["Al", 0.0489, 0.2662, 0.9375], ["O", 0.9134, 0.1985, 0.7699], ["Be", 0.3355, 0.3227, 0.679], ["Al", 0.5171, 0.3855, 0.8794], ["Be", 0.6408, 0.6124, 0.838], ["O", 0.9385, 0.945, 0.9572], ["Be", 0.8496, 0.0504, 0.8646], ["O", 0.9766, 0.4857, 0.9582], ["O", 0.1713, 0.0039, 0.7217], ["Be", 0.0772, 0.0283, 0.8398], ["Be", 0.0177, 0.2666, 0.7411], ["Al", 0.3565, 0.5103, 0.9463], ["O", 0.0093, 0.4253, 0.8216], ["O", 0.7133, 0.5754, 0.7639], ["O", 0.3417, 0.1782, 0.9614], ["O", 0.3393, 0.3186, 0.7149], ["O", 0.0332, 0.4015, 0.7221], ["Al", 0.1671, 0.827, 0.902], ["O", 0.7439, 0.2442, 0.7069], ["O", 0.5213, 0.2667, 0.7635], ["Be", 0.6181, 0.1933, 0.6836], ["O", 0.1244, 0.8332, 0.9563], ["O", 0.9077, 0.2112, 0.8659], ["Al", 0.8618, 0.8198, 0.881], ["O", 0.9991, 0.9863, 0.7686], ["O", 0.9084, 0.515, 0.9093], ["Al", 0.2224, 0.7765, 0.7696], ["O", 0.9565, 0.9891, 0.6677], ["Be", 0.0823, 0.7715, 0.8367], ["Al", 0.0408, 0.2961, 0.8387], ["Al", 0.3352, 0.8125, 0.8412], ["O", 0.2721, 0.1679, 0.7882], ["Al", 0.9635, 0.8076, 0.9437], ["Al", 0.5117, 0.7091, 0.6973], ["Be", 0.8268, 0.412, 0.9398], ["O", 0.619, 0.677, 0.8089], ["O", 0.12, 0.1684, 0.9182], ["O", 0.6356, 0.4413, 0.7138], ["Al", 0.3156, 0.0679, 0.6983], ["O", 0.1901, 0.3588, 0.8628], ["O", 0.6609, 0.7973, 0.67], ["Al", 0.1641, 0.5453, 0.8023], ["Be", 0.3793, 0.1318, 0.7758], ["Al", 0.5169, 0.8335, 0.9478], ["Al", 0.9378, 0.0771, 0.7894], ["Al", 0.8266, 0.8206, 0.6799], ["Be", 0.5748, 0.908, 0.7446], ["O", 0.3709, 0.655, 0.6679], ["Al", 0.8325, 0.5537, 0.8776], ["O", 0.4372, 0.4531, 0.7667], ["O", 0.4943, 0.4976, 0.8536], ["O", 0.2163, 0.3636, 0.6681], ["O", 0.3123, 0.1719, 0.6681], ["O", 0.2005, 0.6017, 0.7659], ["Be", 0.2769, 0.5098, 0.6823], ["O", 0.6896, 0.9555, 0.865], ["Be", 0.6626, 0.2951, 0.8392], ["O", 0.5148, 0.86, 0.7131], ["O", 0.3681, 0.2893, 0.9016], ["O", 0.5768, 0.7948, 0.7653], ["O", 0.6371, 0.3202, 0.664], ["Be", 0.1712, 0.5558, 0.7308], ["O", 0.6612, 0.8276, 0.9622], ["O", 0.9894, 0.8002, 0.904], ["Al", 0.7265, 0.1212, 0.9418], ["O", 0.2192, 0.1156, 0.8585], ["O", 0.768, 0.666, 0.8599], ["Be", 0.0355, 0.7025, 0.7348], ["O", 0.3735, 0.6726, 0.9617], ["O", 0.3303, 0.9218, 0.6858], ["O", 0.6179, 0.0554, 0.7575], ["O", 0.5935, 0.6444, 0.7235], ["Be", 0.788, 0.9034, 0.9385], ["O", 0.4483, 0.987, 0.8578], ["O", 0.8126, 0.6601, 0.9583], ["O", 0.4917, 0.1516, 0.7115], ["O", 0.2876, 0.0137, 0.9064], ["Be", 0.2005, 0.7872, 0.6928], ["O", 0.49, 0.4558, 0.6673], ["Be", 0.5991, 0.4183, 0.68], ["Al", 0.62, 0.834, 0.8026], ["O", 0.2073, 0.7248, 0.812], ["O", 0.1689, 0.3247, 0.7561], ["Al", 0.0106, 0.9903, 0.7285], ["O", 0.9103, 0.6173, 0.7157], ["O", 0.4945, 0.8596, 0.8197], ["O", 0.0602, 0.7728, 0.7659], ["O", 0.0363, 0.3819, 0.9125], ["Be", 0.8905, 0.4747, 0.8328], ["Al", 0.3417, 0.5089, 0.849], ["Al", 0.6955, 0.4198, 0.78], ["O", 0.9665, 0.623, 0.8477], ["O", 0.3466, 0.5278, 0.9089], ["O", 0.9855, 0.1306, 0.7175], ["O", 0.2698, 0.4645, 0.8115], ["Al", 0.3335, 0.6712, 0.8988], ["O", 0.7474, 0.805, 0.909], ["O", 0.1764, 0.7124, 0.7235], ["Be", 0.6594, 0.8894, 0.8977], ["Al", 0.604, 0.0146, 0.8409], ["Al", 0.3561, 0.075, 0.8676], ["O", 0.1953, 0.3713, 0.9613], ["O", 0.8608, 0.8244, 0.718], ["O", 0.0773, 0.904, 0.821]]}, "structure_after_r2scan": {"lattice_angstrom": [[9.567, 5.524, 0.0], [-9.567, 5.524, 0.0], [0.0, 0.0, 44.73]], "sites_fractional": [["Ga", 0.9928, 0.4962, 0.628], ["Ga", 0.1562, 0.8219, 0.6302], ["Ga", 0.9945, 0.9991, 0.6264], ["Ga", 0.1679, 0.3357, 0.627], ["Ga", 0.3355, 0.6644, 0.627], ["Ga", 0.3283, 0.1622, 0.6268], ["Ga", 0.4948, 0.4927, 0.6263], ["Ga", 0.6588, 0.8279, 0.6277], ["Ga", 0.5057, 0.0067, 0.6279], ["Ga", 0.6619, 0.3318, 0.6236], ["Ga", 0.8271, 0.6632, 0.6249], ["Ga", 0.8369, 0.1692, 0.628], ["N", 0.1649, 0.6616, 0.6142], ["N", 0.3282, 0.9924, 0.6153], ["N", 0.1611, 0.1648, 0.613], ["N", 0.3337, 0.4997, 0.6116], ["N", 0.498, 0.8355, 0.6137], ["N", 0.4922, 0.3266, 0.6107], ["N", 0.6602, 0.6631, 0.6123], ["N", 0.8256, 0.9971, 0.6132], ["N", 0.6719, 0.169, 0.612], ["N", 0.8307, 0.5, 0.6116], ["N", 0.9977, 0.8331, 0.6132], ["N", 0.0017, 0.3357, 0.6128], ["Ga", 0.1664, 0.6659, 0.5701], ["Ga", 0.3324, 0.9985, 0.5704], ["Ga", 0.166, 0.1669, 0.5694], ["Ga", 0.3335, 0.4999, 0.5689], ["Ga", 0.4999, 0.8338, 0.5697], ["Ga", 0.4986, 0.3327, 0.5683], ["Ga", 0.6654, 0.6661, 0.569], ["Ga", 0.8319, 0.9998, 0.5696], ["Ga", 0.6679, 0.1667, 0.569], ["Ga", 0.8336, 0.5002, 0.5686], ["Ga", 0.0006, 0.8338, 0.5695], ["Ga", 0.0005, 0.3341, 0.5695], ["N", 0.0, 0.5, 0.5549], ["N", 0.1667, 0.8333, 0.5549], ["N", 0.0, 0.0, 0.5549], ["N", 0.1667, 0.3333, 0.5549], ["N", 0.3333, 0.6667, 0.5549], ["N", 0.3333, 0.1667, 0.5549], ["N", 0.5, 0.5, 0.5549], ["N", 0.6667, 0.8333, 0.5549], ["N", 0.5, 0.0, 0.5549], ["N", 0.6667, 0.3333, 0.5549], ["N", 0.8333, 0.6667, 0.5549], ["N", 0.8333, 0.1667, 0.5549], ["Ga", 0.0, 0.5, 0.5111], ["Ga", 0.1667, 0.8333, 0.5111], ["Ga", 0.0, 0.0, 0.5111], ["Ga", 0.1667, 0.3333, 0.5111], ["Ga", 0.3333, 0.6667, 0.5111], ["Ga", 0.3333, 0.1667, 0.5111], ["Ga", 0.5, 0.5, 0.5111], ["Ga", 0.6667, 0.8333, 0.5111], ["Ga", 0.5, 0.0, 0.5111], ["Ga", 0.6667, 0.3333, 0.5111], ["Ga", 0.8333, 0.6667, 0.5111], ["Ga", 0.8333, 0.1667, 0.5111], ["N", 0.1667, 0.6667, 0.4968], ["N", 0.3333, 1.0, 0.4968], ["N", 0.1667, 0.1667, 0.4968], ["N", 0.3333, 0.5, 0.4968], ["N", 0.5, 0.8333, 0.4968], ["N", 0.5, 0.3333, 0.4968], ["N", 0.6667, 0.6667, 0.4968], ["N", 0.8333, 1.0, 0.4968], ["N", 0.6667, 0.1667, 0.4968], ["N", 0.8333, 0.5, 0.4968], ["N", 0.0, 0.8333, 0.4968], ["N", 1.0, 0.3333, 0.4968], ["Ga", 0.1667, 0.6667, 0.4531], ["Ga", 0.3333, 1.0, 0.4531], ["Ga", 0.1667, 0.1667, 0.4531], ["Ga", 0.3333, 0.5, 0.4531], ["Ga", 0.5, 0.8333, 0.4531], ["Ga", 0.5, 0.3333, 0.4531], ["Ga", 0.6667, 0.6667, 0.4531], ["Ga", 0.8333, 1.0, 0.4531], ["Ga", 0.6667, 0.1667, 0.4531], ["Ga", 0.8333, 0.5, 0.4531], ["Ga", 0.0, 0.8333, 0.4531], ["Ga", 1.0, 0.3333, 0.4531], ["N", 0.0, 0.5, 0.4388], ["N", 0.1667, 0.8333, 0.4388], ["N", 0.0, 0.0, 0.4388], ["N", 0.1667, 0.3333, 0.4388], ["N", 0.3333, 0.6667, 0.4388], ["N", 0.3333, 0.1667, 0.4388], ["N", 0.5, 0.5, 0.4388], ["N", 0.6667, 0.8333, 0.4388], ["N", 0.5, 0.0, 0.4388], ["N", 0.6667, 0.3333, 0.4388], ["N", 0.8333, 0.6667, 0.4388], ["N", 0.8333, 0.1667, 0.4388], ["Ga", 0.0, 0.5, 0.395], ["Ga", 0.1667, 0.8333, 0.395], ["Ga", 0.0, 0.0, 0.395], ["Ga", 0.1667, 0.3333, 0.395], ["Ga", 0.3333, 0.6667, 0.395], ["Ga", 0.3333, 0.1667, 0.395], ["Ga", 0.5, 0.5, 0.395], ["Ga", 0.6667, 0.8333, 0.395], ["Ga", 0.5, 0.0, 0.395], ["Ga", 0.6667, 0.3333, 0.395], ["Ga", 0.8333, 0.6667, 0.395], ["Ga", 0.8333, 0.1667, 0.395], ["N", 0.1667, 0.6667, 0.3807], ["N", 0.3333, 1.0, 0.3807], ["N", 0.1667, 0.1667, 0.3807], ["N", 0.3333, 0.5, 0.3807], ["N", 0.5, 0.8333, 0.3807], ["N", 0.5, 0.3333, 0.3807], ["N", 0.6667, 0.6667, 0.3807], ["N", 0.8333, 1.0, 0.3807], ["N", 0.6667, 0.1667, 0.3807], ["N", 0.8333, 0.5, 0.3807], ["N", 0.0, 0.8333, 0.3807], ["N", 1.0, 0.3333, 0.3807], ["H", 0.3333, 1.0, 0.3579], ["H", 0.1667, 0.1667, 0.3579], ["H", 0.3333, 0.5, 0.3579], ["H", 0.5, 0.8333, 0.3579], ["H", 0.6667, 0.6667, 0.3579], ["H", 0.6667, 0.1667, 0.3579], ["H", 0.8333, 0.5, 0.3579], ["H", 0.0, 0.8333, 0.3579], ["H", 1.0, 0.3333, 0.3579], ["Ga", 0.0015, 0.502, 0.9983], ["Ga", 0.1657, 0.8352, 0.9967], ["Ga", 0.9921, 0.9936, 0.9977], ["Ga", 0.1716, 0.3363, 0.0025], ["Ga", 0.3365, 0.6686, 0.0026], ["Ga", 0.334, 0.1665, 0.0005], ["Ga", 0.5047, 0.5001, 0.0019], ["Ga", 0.6698, 0.8332, 0.0028], ["Ga", 0.509, 0.0067, 0.0006], ["Ga", 0.6713, 0.3417, 0.9995], ["Ga", 0.8331, 0.6646, 0.0008], ["Ga", 0.8484, 0.1742, 0.0025], ["N", 0.1685, 0.6699, 0.0128], ["N", 0.3363, 0.9981, 0.013], ["N", 0.1614, 0.1619, 0.0133], ["N", 0.3392, 0.5021, 0.0155], ["N", 0.503, 0.8372, 0.0154], ["N", 0.5023, 0.3331, 0.015], ["N", 0.6691, 0.6661, 0.0156], ["N", 0.8353, 0.0016, 0.0154], ["N", 0.6762, 0.1753, 0.0132], ["N", 0.8379, 0.5031, 0.0151], ["N", 0.9999, 0.8335, 0.0138], ["N", 0.0088, 0.342, 0.0157], ["Ga", 0.1657, 0.6673, 0.0571], ["Ga", 0.333, 0.9986, 0.0572], ["Ga", 0.165, 0.1649, 0.0575], ["Ga", 0.3343, 0.5002, 0.0589], ["Ga", 0.5004, 0.8342, 0.0587], ["Ga", 0.5006, 0.3331, 0.0583], ["Ga", 0.6674, 0.6663, 0.0588], ["Ga", 0.8346, 0.0003, 0.0585], ["Ga", 0.6679, 0.1684, 0.0577], ["Ga", 0.8342, 0.5005, 0.0581], ["Ga", 0.0002, 0.8336, 0.0574], ["Ga", 0.0013, 0.3355, 0.0587], ["N", 0.0, 0.5, 0.0724], ["N", 0.1667, 0.8333, 0.0724], ["N", 0.0, 0.0, 0.0724], ["N", 0.1667, 0.3333, 0.0724], ["N", 0.3333, 0.6667, 0.0724], ["N", 0.3333, 0.1667, 0.0724], ["N", 0.5, 0.5, 0.0724], ["N", 0.6667, 0.8333, 0.0724], ["N", 0.5, 0.0, 0.0724], ["N", 0.6667, 0.3333, 0.0724], ["N", 0.8333, 0.6667, 0.0724], ["N", 0.8333, 0.1667, 0.0724], ["Ga", 0.0, 0.5, 0.1161], ["Ga", 0.1667, 0.8333, 0.1161], ["Ga", 0.0, 0.0, 0.1161], ["Ga", 0.1667, 0.3333, 0.1161], ["Ga", 0.3333, 0.6667, 0.1161], ["Ga", 0.3333, 0.1667, 0.1161], ["Ga", 0.5, 0.5, 0.1161], ["Ga", 0.6667, 0.8333, 0.1161], ["Ga", 0.5, 0.0, 0.1161], ["Ga", 0.6667, 0.3333, 0.1161], ["Ga", 0.8333, 0.6667, 0.1161], ["Ga", 0.8333, 0.1667, 0.1161], ["N", 0.1667, 0.6667, 0.1304], ["N", 0.3333, 1.0, 0.1304], ["N", 0.1667, 0.1667, 0.1304], ["N", 0.3333, 0.5, 0.1304], ["N", 0.5, 0.8333, 0.1304], ["N", 0.5, 0.3333, 0.1304], ["N", 0.6667, 0.6667, 0.1304], ["N", 0.8333, 1.0, 0.1304], ["N", 0.6667, 0.1667, 0.1304], ["N", 0.8333, 0.5, 0.1304], ["N", 0.0, 0.8333, 0.1304], ["N", 1.0, 0.3333, 0.1304], ["Ga", 0.1667, 0.6667, 0.1742], ["Ga", 0.3333, 1.0, 0.1742], ["Ga", 0.1667, 0.1667, 0.1742], ["Ga", 0.3333, 0.5, 0.1742], ["Ga", 0.5, 0.8333, 0.1742], ["Ga", 0.5, 0.3333, 0.1742], ["Ga", 0.6667, 0.6667, 0.1742], ["Ga", 0.8333, 1.0, 0.1742], ["Ga", 0.6667, 0.1667, 0.1742], ["Ga", 0.8333, 0.5, 0.1742], ["Ga", 0.0, 0.8333, 0.1742], ["Ga", 1.0, 0.3333, 0.1742], ["N", 0.0, 0.5, 0.1885], ["N", 0.1667, 0.8333, 0.1885], ["N", 0.0, 0.0, 0.1885], ["N", 0.1667, 0.3333, 0.1885], ["N", 0.3333, 0.6667, 0.1885], ["N", 0.3333, 0.1667, 0.1885], ["N", 0.5, 0.5, 0.1885], ["N", 0.6667, 0.8333, 0.1885], ["N", 0.5, 0.0, 0.1885], ["N", 0.6667, 0.3333, 0.1885], ["N", 0.8333, 0.6667, 0.1885], ["N", 0.8333, 0.1667, 0.1885], ["Ga", 0.0, 0.5, 0.2323], ["Ga", 0.1667, 0.8333, 0.2323], ["Ga", 0.0, 0.0, 0.2323], ["Ga", 0.1667, 0.3333, 0.2323], ["Ga", 0.3333, 0.6667, 0.2323], ["Ga", 0.3333, 0.1667, 0.2323], ["Ga", 0.5, 0.5, 0.2323], ["Ga", 0.6667, 0.8333, 0.2323], ["Ga", 0.5, 0.0, 0.2323], ["Ga", 0.6667, 0.3333, 0.2323], ["Ga", 0.8333, 0.6667, 0.2323], ["Ga", 0.8333, 0.1667, 0.2323], ["N", 0.1667, 0.6667, 0.2466], ["N", 0.3333, 1.0, 0.2466], ["N", 0.1667, 0.1667, 0.2466], ["N", 0.3333, 0.5, 0.2466], ["N", 0.5, 0.8333, 0.2466], ["N", 0.5, 0.3333, 0.2466], ["N", 0.6667, 0.6667, 0.2466], ["N", 0.8333, 1.0, 0.2466], ["N", 0.6667, 0.1667, 0.2466], ["N", 0.8333, 0.5, 0.2466], ["N", 0.0, 0.8333, 0.2466], ["N", 1.0, 0.3333, 0.2466], ["H", 0.3333, 1.0, 0.2694], ["H", 0.1667, 0.1667, 0.2694], ["H", 0.3333, 0.5, 0.2694], ["H", 0.5, 0.8333, 0.2694], ["H", 0.6667, 0.6667, 0.2694], ["H", 0.6667, 0.1667, 0.2694], ["H", 0.8333, 0.5, 0.2694], ["H", 0.0, 0.8333, 0.2694], ["H", 1.0, 0.3333, 0.2694], ["O", 0.5596, 0.004, 0.9599], ["O", 0.3001, 0.9586, 0.7767], ["Al", 0.2039, 0.2276, 0.8824], ["Al", 0.7501, 0.6189, 0.7248], ["Al", 0.5701, 0.6192, 0.7639], ["O", 0.8992, 0.2047, 0.668], ["O", 0.7591, 0.3128, 0.7657], ["Al", 0.6281, 0.1997, 0.7385], ["O", 0.7582, 0.9894, 0.8036], ["Al", 0.7454, 0.1573, 0.7842], ["O", 0.9425, 0.9778, 0.864], ["O", 0.6603, 0.4825, 0.9029], ["O", 0.3045, 0.5385, 0.7164], ["Al", 0.8777, 0.325, 0.8913], ["O", 0.7559, 0.2596, 0.9212], ["Be", 0.0499, 0.532, 0.9247], ["O", 0.6749, 0.1652, 0.821], ["O", 0.5073, 0.5033, 0.9592], ["Al", 0.2706, 0.3242, 0.7849], ["O", 0.5169, 0.2448, 0.8588], ["Al", 0.2763, 0.1406, 0.9271], ["O", 0.1891, 0.6789, 0.9129], ["Al", 0.1214, 0.939, 0.7835], ["O", 0.567, 0.0473, 0.6673], ["Al", 0.6594, 0.5137, 0.9417], ["Be", 0.2899, 0.4043, 0.7332], ["O", 0.3293, 0.6534, 0.8591], ["O", 0.6907, 0.3873, 0.9593], ["O", 0.8924, 0.1849, 0.9615], ["O", 0.7963, 0.374, 0.8628], ["O", 0.8194, 0.664, 0.6668], ["O", 0.7289, 0.4278, 0.8176], ["Be", 0.9392, 0.6227, 0.6804], ["O", 0.1995, 0.83, 0.8622], ["O", 0.4947, 0.8131, 0.9092], ["O", 0.0897, 0.7517, 0.6687], ["O", 0.9433, 0.4812, 0.6683], ["Al", 0.905, 0.3399, 0.6931], ["O", 0.0457, 0.1534, 0.8199], ["Al", 0.4746, 0.3332, 0.7336], ["Be", 0.9503, 0.1149, 0.6842], ["Be", 0.4711, 0.9372, 0.6905], ["O", 0.7556, 0.0081, 0.9201], ["Al", 0.0508, 0.2643, 0.937], ["O", 0.9098, 0.1926, 0.77], ["Be", 0.3255, 0.3169, 0.6786], ["Al", 0.517, 0.3817, 0.8793], ["Be", 0.6391, 0.6086, 0.8379], ["O", 0.9382, 0.9424, 0.957], ["Be", 0.8487, 0.046, 0.8662], ["O", 0.9763, 0.4847, 0.9582], ["O", 0.1598, 0.9948, 0.7212], ["Be", 0.0738, 0.0224, 0.8403], ["Be", 0.0166, 0.263, 0.7411], ["Al", 0.3565, 0.5076, 0.9464], ["O", 0.0091, 0.4189, 0.8218], ["O", 0.7076, 0.5687, 0.764], ["O", 0.3416, 0.1751, 0.9613], ["O", 0.3295, 0.3087, 0.7138], ["O", 0.0293, 0.3973, 0.7217], ["Al", 0.1668, 0.8228, 0.9013], ["O", 0.7339, 0.2393, 0.7066], ["O", 0.5172, 0.2595, 0.7662], ["Be", 0.6158, 0.1959, 0.6827], ["O", 0.1251, 0.8324, 0.9567], ["O", 0.9055, 0.2063, 0.8669], ["Al", 0.86, 0.8144, 0.8814], ["O", 0.9938, 0.9797, 0.7689], ["O", 0.9081, 0.5117, 0.9092], ["Al", 0.2162, 0.7678, 0.7699], ["O", 0.9486, 0.9849, 0.6675], ["Be", 0.0771, 0.7662, 0.8374], ["Al", 0.0359, 0.2881, 0.8392], ["Al", 0.3321, 0.8057, 0.8411], ["O", 0.2668, 0.1623, 0.7889], ["Al", 0.9651, 0.806, 0.9436], ["Al", 0.5033, 0.7006, 0.6974], ["Be", 0.8266, 0.4098, 0.9397], ["O", 0.6116, 0.6659, 0.8084], ["O", 0.121, 0.166, 0.918], ["O", 0.6289, 0.4392, 0.7133], ["Al", 0.3061, 0.0679, 0.6989], ["O", 0.1894, 0.3527, 0.8622], ["O", 0.6535, 0.7926, 0.6694], ["Al", 0.1637, 0.5384, 0.8021], ["Be", 0.3743, 0.1237, 0.7783], ["Al", 0.5165, 0.8306, 0.9476], ["Al", 0.9318, 0.0698, 0.7897], ["Al", 0.8185, 0.8169, 0.6803], ["Be", 0.5648, 0.8972, 0.7445], ["O", 0.3621, 0.6497, 0.6678], ["Al", 0.8318, 0.5491, 0.8773], ["O", 0.4256, 0.4406, 0.7622], ["O", 0.4937, 0.4931, 0.8536], ["O", 0.2087, 0.3595, 0.6676], ["O", 0.3051, 0.1667, 0.6674], ["O", 0.1953, 0.5937, 0.7658], ["Be", 0.2694, 0.504, 0.6827], ["O", 0.6886, 0.949, 0.865], ["Be", 0.6625, 0.2893, 0.839], ["O", 0.5101, 0.8546, 0.7125], ["O", 0.3679, 0.2832, 0.9012], ["O", 0.5599, 0.7797, 0.7649], ["O", 0.6308, 0.3198, 0.6636], ["Be", 0.1667, 0.5484, 0.7312], ["O", 0.6609, 0.8261, 0.9622], ["O", 0.9895, 0.7962, 0.9041], ["Al", 0.7273, 0.1178, 0.9415], ["O", 0.2189, 0.1101, 0.8582], ["O", 0.7677, 0.6624, 0.8597], ["Be", 0.0278, 0.6944, 0.7354], ["O", 0.3737, 0.6701, 0.9616], ["O", 0.3274, 0.9242, 0.6883], ["O", 0.6114, 0.0467, 0.757], ["O", 0.5945, 0.6462, 0.7225], ["Be", 0.7874, 0.8997, 0.9384], ["O", 0.446, 0.9822, 0.8572], ["O", 0.8135, 0.6591, 0.9583], ["O", 0.4791, 0.169, 0.7145], ["O", 0.287, 0.009, 0.9061], ["Be", 0.1954, 0.788, 0.6941], ["O", 0.4822, 0.4528, 0.6668], ["Be", 0.5929, 0.4187, 0.6797], ["Al", 0.6113, 0.8217, 0.8018], ["O", 0.2065, 0.7174, 0.8117], ["O", 0.1661, 0.3206, 0.756], ["Al", 0.0025, 0.985, 0.729], ["O", 0.9043, 0.6121, 0.7156], ["O", 0.4909, 0.8517, 0.8199], ["O", 0.0526, 0.7624, 0.7667], ["O", 0.0372, 0.3803, 0.9124], ["Be", 0.89, 0.4684, 0.8328], ["Al", 0.3409, 0.5034, 0.8484], ["Al", 0.6911, 0.4134, 0.7801], ["O", 0.9649, 0.6165, 0.8477], ["O", 0.3465, 0.5233, 0.909], ["O", 0.9781, 0.1248, 0.7176], ["O", 0.2724, 0.4603, 0.8108], ["Al", 0.3326, 0.6656, 0.8987], ["O", 0.7451, 0.7988, 0.9093], ["O", 0.1705, 0.7079, 0.7241], ["Be", 0.6576, 0.8836, 0.8976], ["Al", 0.6016, 0.0062, 0.8408], ["Al", 0.358, 0.0733, 0.8674], ["O", 0.1957, 0.3689, 0.9612], ["O", 0.8561, 0.8202, 0.7181], ["O", 0.0702, 0.8959, 0.8216]]}, "definitions": "The barrier for holes is the channel's valence edge less the insulator's, and that for electrons is the insulator's conduction edge less the channel's. By our own rule, the glass's valence edge passes over one filled level for every 20 anions, which in oxides usually puts it 0.2 to 0.7 eV under the highest, and with nitrogen can put it further. Its conduction edge passes over up to as many empty levels that are spread over fewer than ten atoms.", "run_times": ["r²SCAN and HSE06 on the channel's crystal (4 atoms): 11 s on 16 vCPUs (Intel Xeon).", "melt, quench and vibrations of the glass with PET-MAD, 6 runs (131 atoms): 3,506 to 3,653 s each on 4 vCPUs (AMD EPYC).", "r²SCAN relaxation of the glass in the DFT code, 6 runs (131 atoms): 141 to 347 s each on 16 vCPUs (AMD EPYC, Intel Xeon).", "levels of the glass in the DFT code, once with HSE06 and twice with dielectric-dependent PBE0, 6 runs (131 atoms): 194 to 247 s each on 16 vCPUs (AMD EPYC, Intel Xeon).", "melt and quench of the insulator on the channel with PET-MAD, 10 runs (315 atoms): 1,652 to 4,198 s each on 16 vCPUs (AMD EPYC).", "r²SCAN relaxation of the stack in the DFT code, 10 runs (405 atoms): 335 to 1,091 s each on 16 vCPUs (AMD EPYC, Intel Xeon)."]}